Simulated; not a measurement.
{"formula": "Ti4MoCo", "space_group": "Cmmm", "property": "magnetic moments under pressure", "method": {"name": "r²SCAN, from cells of slightly less and more volume with the shape and atoms relaxed, at 0 K", "program": "dft", "known_error": "In our tests of r²SCAN on three strongly magnetic metals, the net moment's fall with pressure was within 12% of the measured one in two of them, but three times too small in YFe₂, and in 29 crystals whose d ln m/d ln V was 1 or more, another meta-GGA found no magnetic order in half, and typically differed by a factor of two in the rest."}, "notes": ["The remaining notes are on the crystal's structure and ground state.", "r²SCAN puts the magnetic metals Cr, Fe and Co too low in energy beside many of their compounds, so one that has been made can seem unstable, most of all where that element is among its competing phases.", "r²SCAN can give a metal moments that are too large, or that the real one lacks, and can choose the wrong order."], "structure": {"cell": {"a": 4.375, "b": 9.82, "c": 4.363}, "sites": [["Ti", "4i", 0, 0.3493, 0], ["Ti", "4j", 0, 0.1497, 0.5], ["Mo", "2a", 0, 0, 0], ["Co", "2c", 0.5, 0, 0.5]], "relaxed_in": "r²SCAN", "starting_structure": "a calculated one from the Open Quantum Materials Database"}, "values": {"log_moment_slope_with_log_volume": 1.63, "hydrostatic_bulk_modulus_GPa": 131}, "ground_state": {"method": "r²SCAN", "program": "dft", "energy_above_hull_meV_per_atom": 60, "magnetic_order": "ferromagnetic"}, "notes_on_the_results": {"notes": ["With 2% less and more volume (steps of 0.02 in ln V), and the shape and atoms relaxed, in the same magnetic order, the pressure changes by +2.68 and −2.56 GPa, which is a bulk modulus of 131 GPa. Each 1% of volume changes a by 0.27%, b by 0.46% and c by 0.28%.", "The integral of the spin density's size, which is 0.62 μB per atom, changes by −4.00% when squeezed and by +2.54% when stretched, so d ln m/d ln V is 1.63. The net moment changes by −0.087 and +0.039 μB per formula unit."]}, "run_times": {"this_property": ["r²SCAN relaxation in a fixed cell, 6 runs (6 atoms, 900 k-points, spin-polarised): from 17 s (1 step) to 30 s (3 steps) on 16 vCPUs (AMD EPYC), summing to 2.4 min."]}}